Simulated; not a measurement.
{"series": "Competing phases: rutile TiO₂ with 2 La for Ti in 8 formula units, made neutral, in the lowest arrangement found, stress-free", "what_changes": "what makes it neutral", "about": "These values are gathered from the members' own records, and the series may have further members that aren't given here. A pair of members is compared in the methods that have both. The methods disagree on it if two put it in opposite orders, each by more than any stated margin, and it's otherwise too close to tell if one is within that margin. Signs are counted likewise. A percentage is null where the mean size is within the margin. Agreement between methods doesn't show that they're right.", "quantities": [{"quantity": "the anatase phase's energy over the rutile one's, in meV per formula unit", "methods_and_checks": ["DFT in VASP at 0 K, in small ordered cells, from structures that the learned potential PET-MAD proposed. Each functional has its own relaxations, but for HSE06, which is on the r²SCAN+rVV10 structures. Of the checks against measurements that bear on such cells, r²SCAN+rVV10 passed none and missed 1, as the members' records say. A doped cell is one arrangement in one shape of cell, either of which can decide the sign of a change. Every method here puts undoped anatase, brookite and α-PbO₂-type TiO₂ below rutile, though all three are measured to lie above it."], "members": [{"member": "1 Mo for Ti", "note": "As the cell repeats, its added Mo and La atoms form endless rows of sites under 4.7 Å apart. The rutile cell ends in another form in r²SCAN+rVV10 than in PBEsol and the LDA, so their values are for different structures, in which some distances differ by about 1.0 Å or more, even at one volume. The rutile cell is partly rebuilt, since in r²SCAN+rVV10 its framework has 2 bonds that the ideal phase lacks. The rutile cell is partly rebuilt, since in PBEsol and the LDA its framework has 4 bonds that the ideal phase lacks. The functionals end in different forms of the rutile cell, whose framework's bonds number 44 in r²SCAN+rVV10, 48 in PBEsol and 48 in the LDA. From some starts the learned potential relaxed the anatase cell into another structure, which it put about 14 meV per formula unit lower, so that cell is probably only metastable. The anatase cell is partly rebuilt, since its framework has 2 bonds that the ideal phase lacks. HSE06's energy for the rutile cell isn't for the form that r²SCAN+rVV10 kept, but for another of that functional's relaxed forms, which HSE06 puts 11 meV per formula unit lower.", "r²SCAN+rVV10": -127.7, "PBEsol": -133.7, "LDA": -144.8, "HSE06": -155.1}, {"member": "1 O vacancy", "note": "From some starts the learned potential relaxed the rutile cell into another structure, which it put about 143 meV per formula unit lower, so that cell is probably only metastable. The rutile cell is partly rebuilt, since its framework has 4 bonds that the ideal phase lacks. The anatase cell ends in a different form in each functional, so their values are for different structures, in which some distances differ by about 1.0 Å or more, even at one volume. From some starts the learned potential relaxed the anatase cell into another structure, which it put about 139 meV per formula unit lower, so that cell is probably only metastable. The anatase cell is partly rebuilt, since in r²SCAN+rVV10 and PBEsol its framework has 3 bonds that the ideal phase lacks. The anatase cell is partly rebuilt, since in the LDA its framework has 4 bonds that the ideal phase lacks. The functionals end in different forms of the anatase cell, whose framework's bonds number 46 in r²SCAN+rVV10, 45 in PBEsol and 48 in the LDA. HSE06's energy for the anatase cell isn't for the form that r²SCAN+rVV10 kept, but for another of that functional's relaxed forms, which HSE06 puts 34 meV per formula unit lower.", "r²SCAN+rVV10": -130.3, "PBEsol": -123.3, "LDA": -136.6, "HSE06": -161.5}, {"member": "1 W for Ti", "note": "As the cell repeats, its added La and W atoms form endless rows of sites under 4.7 Å apart. The rutile cell ends in another form in the LDA than in r²SCAN+rVV10 and PBEsol, so their values are for different structures, in which some distances differ by about 1.2 Å or more, even at one volume. The rutile cell is partly rebuilt, since in r²SCAN+rVV10 and PBEsol its framework has 4 bonds that the ideal phase lacks. The rutile cell is partly rebuilt, since in the LDA its framework has 7 bonds that the ideal phase lacks. The rutile cell is at the edge of what counts as that phase, since in the LDA its bonds or its shape have changed by more than the search itself allowed. The functionals end in different forms of the rutile cell, whose framework's bonds number 48 in r²SCAN+rVV10, 48 in PBEsol and 52 in the LDA. The anatase cell ends in another form in r²SCAN+rVV10 than in PBEsol and the LDA, so their values are for different structures, in which some distances differ by about 2.0 Å or more, even at one volume. From some starts the learned potential relaxed the anatase cell into another structure, which it put about 43 meV per formula unit lower, so that cell is probably only metastable. The anatase cell is partly rebuilt, since in r²SCAN+rVV10, PBEsol and the LDA its framework has 2 bonds that the ideal phase lacks.", "r²SCAN+rVV10": -116.9, "PBEsol": -120.2, "LDA": -98.6, "HSE06": -136.1}, {"member": "2 Cl for O", "note": "The rutile cell ends in another form in PBEsol than in r²SCAN+rVV10 and the LDA, so their values are for different structures, in which some distances differ by about 1.7 Å or more, even at one volume. From some starts the learned potential relaxed the rutile cell into another structure, which it put about 17 meV per formula unit lower, so that cell is probably only metastable. The rutile cell is partly rebuilt, since in r²SCAN+rVV10, PBEsol and the LDA its framework has 2 bonds that the ideal phase lacks. The functionals end in different forms of the rutile cell, whose framework's bonds number 45 in r²SCAN+rVV10, 43 in PBEsol and 46 in the LDA. From some starts the learned potential relaxed the anatase cell into another structure, which it put about 100 meV per formula unit lower, so that cell is probably only metastable. The anatase cell is partly rebuilt, since its framework has 2 bonds that the ideal phase lacks. HSE06's energy for the rutile cell isn't for the form that r²SCAN+rVV10 kept, but for another of that functional's relaxed forms, which HSE06 puts 21 meV per formula unit lower.", "r²SCAN+rVV10": 24.0, "PBEsol": -11.1, "LDA": 13.5, "HSE06": -1.8}, {"member": "2 F for O", "note": "The rutile cell ends in another form in r²SCAN+rVV10 than in PBEsol and the LDA, so their values are for different structures, in which some distances differ by about 0.9 Å or more, even at one volume. The rutile cell is partly rebuilt, since in r²SCAN+rVV10 its framework has 4 bonds that the ideal phase lacks. The rutile cell is partly rebuilt, since in PBEsol and the LDA its framework has 2 bonds that the ideal phase lacks. The anatase cell is partly rebuilt, since its framework has 2 bonds that the ideal phase lacks. HSE06's energy for the rutile cell isn't for the form that r²SCAN+rVV10 kept, but for another of that functional's relaxed forms, which HSE06 puts 22 meV per formula unit lower.", "r²SCAN+rVV10": -168.5, "PBEsol": -157.4, "LDA": -180.7, "HSE06": -170.3}, {"member": "2 interstitial H", "note": "The rutile cell ends in another form in PBEsol than in r²SCAN+rVV10 and the LDA, so their values are for different structures, in which some distances differ by about 1.2 Å or more, even at one volume. From some starts the learned potential relaxed the rutile cell into another structure, which it put about 18 meV per formula unit lower, so that cell is probably only metastable. The rutile cell may be better seen as another phase, since in r²SCAN+rVV10 1 of its Ti's octahedra has twisted into a trigonal prism. The rutile cell may be better seen as another phase, since in the LDA 2 of its Ti's octahedra have twisted into trigonal prisms. The rutile cell is partly rebuilt, since in r²SCAN+rVV10 its framework has 5 bonds that the ideal phase lacks. The rutile cell is partly rebuilt, since in PBEsol its framework has 2 bonds that the ideal phase lacks. The rutile cell is partly rebuilt, since in the LDA its framework has 6 bonds that the ideal phase lacks. The functionals end in different forms of the rutile cell, whose framework's bonds number 50 in r²SCAN+rVV10, 45 in PBEsol and 51 in the LDA. The anatase cell is partly rebuilt, since its framework has 2 bonds that the ideal phase lacks. HSE06's energy for the rutile cell isn't for the form that r²SCAN+rVV10 kept, but for another of that functional's relaxed forms, which HSE06 puts 76 meV per formula unit lower.", "r²SCAN+rVV10": -149.4, "PBEsol": -137.6, "LDA": -119.6, "HSE06": -165.0}, {"member": "2 interstitial Li", "note": "As the cell repeats, its added La and Li atoms form endless sheets of sites under 4.7 Å apart, with the arrangement that is lowest in r²SCAN+rVV10. As the cell repeats, its added La and Li atoms form endless rows of sites under 4.7 Å apart, with the arrangement that is lowest in PBEsol and the LDA. The rutile cell ends in a different form in each functional, so their values are for different structures, in which some distances differ by about 1.5 Å or more, even at one volume. The rutile cell is partly rebuilt, since in PBEsol its framework has 4 bonds that the ideal phase lacks. The rutile cell is partly rebuilt, since in the LDA its framework has 7 bonds that the ideal phase lacks. The rutile cell is at the edge of what counts as that phase, since in the LDA its bonds or its shape have changed by more than the search itself allowed. The functionals end in different forms of the rutile cell, whose framework's bonds number 42 in r²SCAN+rVV10, 46 in PBEsol and 51 in the LDA. The anatase cell is partly rebuilt, since its framework has 4 bonds that the ideal phase lacks. HSE06's energy for the rutile cell isn't for the form that r²SCAN+rVV10 kept, but for another of that functional's relaxed forms, which HSE06 puts 20 meV per formula unit lower.", "r²SCAN+rVV10": -160.1, "PBEsol": -161.1, "LDA": -182.0, "HSE06": -169.7}], "agreement": {"margin": 1.5, "all methods": {"on_each_member's_sign": {"agree": 6, "disagree": 1}, "on_each_pair's_order": {"agree": 17, "disagree": 4}}, "PBEsol against r²SCAN+rVV10": {"on_each_member's_sign": {"agree": 6, "disagree": 1}, "on_each_pair's_order": {"agree": 19, "disagree": 2}, "mean_difference": -2.21, "mean_absolute_difference_as_percent_of_the_mean_size": 8.6, "mean_absolute_difference_in_changes_between_members_as_percent_of_their_mean_size": 27.0}, "LDA against r²SCAN+rVV10": {"on_each_member's_sign": {"agree": 7, "disagree": 0}, "on_each_pair's_order": {"agree": 17, "disagree": 3, "too_close_to_tell": 1}, "mean_difference": -2.84, "mean_absolute_difference_as_percent_of_the_mean_size": 13.2, "mean_absolute_difference_in_changes_between_members_as_percent_of_their_mean_size": 33.8}, "HSE06 against r²SCAN+rVV10": {"on_each_member's_sign": {"agree": 6, "disagree": 1}, "on_each_pair's_order": {"agree": 20, "disagree": 0, "too_close_to_tell": 1}, "mean_difference": -18.7, "mean_absolute_difference_as_percent_of_the_mean_size": 14.9, "mean_absolute_difference_in_changes_between_members_as_percent_of_their_mean_size": 19.5}}}, {"quantity": "the α-PbO₂-type phase's energy over the rutile one's, in meV per formula unit", "methods_and_checks": ["DFT in VASP at 0 K, in small ordered cells, from structures that the learned potential PET-MAD proposed. Each functional has its own relaxations, but for HSE06, which is on the r²SCAN+rVV10 structures. Of the checks against measurements that bear on such cells, r²SCAN+rVV10 passed none and missed 1, as the members' records say. A doped cell is one arrangement in one shape of cell, either of which can decide the sign of a change. Every method here puts undoped anatase, brookite and α-PbO₂-type TiO₂ below rutile, though all three are measured to lie above it."], "members": [{"member": "1 Mo for Ti", "note": "As the cell repeats, its added Mo and La atoms form endless rows of sites under 4.7 Å apart. The rutile cell ends in another form in r²SCAN+rVV10 than in PBEsol and the LDA, so their values are for different structures, in which some distances differ by about 1.0 Å or more, even at one volume. The rutile cell is partly rebuilt, since in r²SCAN+rVV10 its framework has 2 bonds that the ideal phase lacks. The rutile cell is partly rebuilt, since in PBEsol and the LDA its framework has 4 bonds that the ideal phase lacks. The functionals end in different forms of the rutile cell, whose framework's bonds number 44 in r²SCAN+rVV10, 48 in PBEsol and 48 in the LDA. The α-PbO₂-type cell is partly rebuilt, since its framework has 4 bonds that the ideal phase lacks. HSE06's energy for the rutile cell isn't for the form that r²SCAN+rVV10 kept, but for another of that functional's relaxed forms, which HSE06 puts 11 meV per formula unit lower.", "r²SCAN+rVV10": -251.0, "PBEsol": -208.3, "LDA": -274.6, "HSE06": -166.5}, {"member": "1 O vacancy", "note": "From some starts the learned potential relaxed the rutile cell into another structure, which it put about 143 meV per formula unit lower, so that cell is probably only metastable. The rutile cell is partly rebuilt, since its framework has 4 bonds that the ideal phase lacks. From some starts the learned potential relaxed the α-PbO₂-type cell into another structure, which it put about 89 meV per formula unit lower, so that cell is probably only metastable. The α-PbO₂-type cell is partly rebuilt, since its framework has 5 bonds that the ideal phase lacks.", "r²SCAN+rVV10": -181.5, "PBEsol": -132.0, "LDA": -180.1, "HSE06": -101.2}, {"member": "1 W for Ti", "note": "As the cell repeats, its added La and W atoms form endless rows of sites under 4.7 Å apart. The rutile cell ends in another form in the LDA than in r²SCAN+rVV10 and PBEsol, so their values are for different structures, in which some distances differ by about 1.2 Å or more, even at one volume. The rutile cell is partly rebuilt, since in r²SCAN+rVV10 and PBEsol its framework has 4 bonds that the ideal phase lacks. The rutile cell is partly rebuilt, since in the LDA its framework has 7 bonds that the ideal phase lacks. The rutile cell is at the edge of what counts as that phase, since in the LDA its bonds or its shape have changed by more than the search itself allowed. The functionals end in different forms of the rutile cell, whose framework's bonds number 48 in r²SCAN+rVV10, 48 in PBEsol and 52 in the LDA. The α-PbO₂-type cell is partly rebuilt, since its framework has 4 bonds that the ideal phase lacks.", "r²SCAN+rVV10": -256.3, "PBEsol": -210.6, "LDA": -251.2, "HSE06": -163.4}, {"member": "2 Cl for O", "note": "The rutile cell ends in another form in PBEsol than in r²SCAN+rVV10 and the LDA, so their values are for different structures, in which some distances differ by about 1.7 Å or more, even at one volume. From some starts the learned potential relaxed the rutile cell into another structure, which it put about 17 meV per formula unit lower, so that cell is probably only metastable. The rutile cell is partly rebuilt, since in r²SCAN+rVV10, PBEsol and the LDA its framework has 2 bonds that the ideal phase lacks. The functionals end in different forms of the rutile cell, whose framework's bonds number 45 in r²SCAN+rVV10, 43 in PBEsol and 46 in the LDA. The α-PbO₂-type cell is partly rebuilt, since its framework has 6 bonds that the ideal phase lacks. HSE06's energy for the rutile cell isn't for the form that r²SCAN+rVV10 kept, but for another of that functional's relaxed forms, which HSE06 puts 21 meV per formula unit lower.", "r²SCAN+rVV10": -129.3, "PBEsol": -119.8, "LDA": -130.5, "HSE06": -104.4}, {"member": "2 F for O", "note": "The rutile cell ends in another form in r²SCAN+rVV10 than in PBEsol and the LDA, so their values are for different structures, in which some distances differ by about 0.9 Å or more, even at one volume. The rutile cell is partly rebuilt, since in r²SCAN+rVV10 its framework has 4 bonds that the ideal phase lacks. The rutile cell is partly rebuilt, since in PBEsol and the LDA its framework has 2 bonds that the ideal phase lacks. The α-PbO₂-type cell is partly rebuilt, since its framework has 4 bonds that the ideal phase lacks. HSE06's energy for the rutile cell isn't for the form that r²SCAN+rVV10 kept, but for another of that functional's relaxed forms, which HSE06 puts 22 meV per formula unit lower.", "r²SCAN+rVV10": -227.6, "PBEsol": -170.4, "LDA": -226.3, "HSE06": -146.8}], "agreement": {"margin": 1.5, "all methods": {"on_each_member's_sign": {"agree": 5, "disagree": 0}, "on_each_pair's_order": {"agree": 8, "disagree": 2}}, "PBEsol against r²SCAN+rVV10": {"on_each_member's_sign": {"agree": 5, "disagree": 0}, "on_each_pair's_order": {"agree": 10, "disagree": 0}, "mean_difference": 40.9, "mean_absolute_difference_as_percent_of_the_mean_size": 19.6, "mean_absolute_difference_in_changes_between_members_as_percent_of_their_mean_size": 31.6}, "LDA against r²SCAN+rVV10": {"on_each_member's_sign": {"agree": 5, "disagree": 0}, "on_each_pair's_order": {"agree": 9, "disagree": 1}, "mean_difference": -3.4, "mean_absolute_difference_as_percent_of_the_mean_size": 3.1, "mean_absolute_difference_in_changes_between_members_as_percent_of_their_mean_size": 18.5}, "HSE06 against r²SCAN+rVV10": {"on_each_member's_sign": {"agree": 5, "disagree": 0}, "on_each_pair's_order": {"agree": 8, "disagree": 2}, "mean_difference": 72.7, "mean_absolute_difference_as_percent_of_the_mean_size": 34.8, "mean_absolute_difference_in_changes_between_members_as_percent_of_their_mean_size": 43.3}}}]}